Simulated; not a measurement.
{"material": "amorphous Si₅₇Al₄₃ oxynitride with 37% N", "family": "silicate glasses and oxynitrides", "design": {"base": "Al", "second": "Si", "second_percent": 57, "third": null, "third_percent": 0, "fourth": null, "fourth_percent": 0, "nitrogen": 37}, "nominal_atomic_percent": {"Al": 17.16, "N": 22.24, "O": 37.86, "Si": 22.74}, "method": "One cell of this glass, which learned potentials quenched from the melt and DFT then relaxed. One cell's values scatter about the glass's. Springs kept the hot anions from pairing. So fast a quench leaves more disorder than a real glass has, and the composition may really crystallise or unmix. VASP then calculated the cells in r²SCAN+rVV10 at one k-point, without spin. A cell counts as relaxed if no force is over 0.15 eV/Å. A learned potential proposes how the ions follow a strain or a field, and directions in which it slides are pinned. That can leave one cell's modulus a fifth too high. The moduli are Voigt's averages, an upper bound. Neighbours are counted within 1.32 times the cation's usual distance to its three nearest anions, and their means are over the cations. The mean bond length averages each kind of bond's median. The formation energy is from the elements' crystals and molecules, whose runs had their own cutoff and k-meshes, with no correction. The electrons' responses are plain r²SCAN's. The spectrum is of independent electrons on a finer mesh, with the empty bands raised by HSE06's shift. Tauc's line is fitted where α is 30,000 to 200,000 per cm, and no gap is given where it ends well below the cells' lowest transitions. The index is at 633 nm, from ε∞ in a finite field, with that spectrum's dispersion.", "check_against_measurements": {"summary": "Against measurements on dense films and bulk glasses of oxides and oxynitrides, this method's mean error, and its root-mean-square error in a change, were: density 1% low and 5% (45 cases); Young's modulus 18% low and 21% (29 cases); index 1% high and 3% (34 cases); dielectric constant κ 3% low and 37% (76 cases); Tauc gap 13% low and 23% (31 cases, and 1 with no value). Over amorphous materials of all sorts, they were 1% high and 2% for 50 bond lengths, and 1% high and 13% for 53 coordination numbers. No formation energy or thermal conductivity was compared.", "properties": {"density": {"bar": "met", "least_change_taken_as_resolved": "12%"}, "Young's modulus": {"bar": "missed, with an error in a change of 21% (23% among films), against a bar of 11% and 64% for predicting no change", "least_change_taken_as_resolved": "26%"}, "refractive index": {"bar": "missed, with an error in a change of 4.1% among films, against a bar of 3.5% and 19% for predicting no change", "least_change_taken_as_resolved": "7%"}, "dielectric constant κ": {"bar": "missed, with an error in a change of 37% (45% among films), against a bar of 15% and 90% for predicting no change", "least_change_taken_as_resolved": "57%"}, "Tauc gap": {"bar": "missed, with an error in a change of 23%, against a bar of 9% and 39% for predicting no change", "least_change_taken_as_resolved": "26%"}, "mean bond length": {"bar": "missed, with an error in a change of 2.7% among films, against a bar of 2% and 22% for predicting no change", "least_change_taken_as_resolved": "4%"}, "mean coordination number": {"bar": "missed, with an error in a change of 13% (15% among films), against a bar of 10% and 69% for predicting no change", "least_change_taken_as_resolved": "17%"}}}, "atoms_in_the_cell": {"Al": 18, "N": 22, "O": 38, "Si": 22}, "density_g_per_cm3": 2.949, "youngs_modulus_gpa": 180.359, "mean_coordination": 4.2, "mean_bond_length_angstrom": 1.753, "formation_energy_ev_per_atom": -2.311, "static_dielectric_constant": 7.228, "refractive_index": 1.768, "tauc_gap_ev": 5.821, "bulk_modulus_gpa": 135.982, "shear_modulus_gpa": 70.511, "electronic_dielectric_constant": 3.068, "hse06_gap_between_levels_at_gamma_ev": 4.801, "failures": [], "structure_from_the_learned_potential": {"cubic_cell_side_angstrom": 10.449, "positions_angstrom": {"Al": [[8.058, 9.431, 8.288], [9.378, 6.538, 2.043], [4.942, 9.926, 7.879], [0.927, 4.339, 2.845], [2.889, 6.555, 3.873], [4.108, 8.027, 0.964], [4.912, 1.904, 5.372], [9.869, 8.113, 10.308], [4.951, 10.016, 2.751], [8.176, 6.192, 6.839], [9.064, 2.541, 3.875], [5.351, 3.115, 10.206], [10.226, 7.849, 7.197], [1.764, 10.189, 1.77], [10.16, 6.735, 4.678], [7.266, 0.519, 4.604], [5.507, 5.057, 4.864], [10.076, 0.506, 0.015]], "N": [[1.278, 0.029, 3.598], [0.637, 8.934, 1.085], [2.788, 7.592, 10.213], [8.161, 7.175, 0.406], [10.236, 6.059, 6.561], [1.548, 1.065, 0.372], [1.203, 3.95, 1.054], [6.73, 4.834, 6.345], [7.838, 2.669, 2.523], [3.608, 2.587, 0.071], [1.436, 5.42, 8.926], [6.69, 2.036, 5.449], [6.433, 9.722, 8.852], [2.356, 4.806, 3.819], [2.09, 2.365, 5.385], [9.392, 4.546, 9.698], [10.358, 9.015, 5.761], [6.601, 4.22, 0.483], [4.122, 0.088, 9.427], [0.31, 6.466, 0.755], [5.763, 9.212, 1.077], [4.234, 6.363, 5.142]], "O": [[8.153, 3.059, 7.672], [0.308, 2.692, 3.437], [0.338, 3.401, 7.545], [2.295, 4.652, 6.573], [5.37, 6.776, 0.85], [0.574, 7.895, 8.752], [8.412, 5.115, 1.707], [8.344, 0.055, 6.954], [8.811, 0.533, 1.257], [9.333, 7.863, 3.309], [6.624, 0.425, 2.892], [7.36, 9.248, 4.831], [2.571, 2.173, 2.625], [6.896, 7.535, 2.815], [7.29, 5.61, 8.689], [10.228, 5.555, 3.363], [0.268, 0.991, 6.649], [9.34, 9.613, 9.498], [2.803, 7.203, 2.199], [6.217, 4.72, 3.325], [4.346, 0.723, 4.158], [4.696, 8.842, 4.067], [2.333, 1.694, 8.144], [4.627, 0.502, 6.475], [5.386, 3.604, 8.515], [9.726, 1.823, 9.389], [4.393, 3.604, 5.281], [2.63, 7.268, 7.364], [8.214, 6.783, 5.122], [1.432, 7.567, 4.39], [9.051, 0.853, 4.587], [8.497, 7.804, 7.631], [4.906, 6.183, 7.803], [2.596, 9.57, 5.658], [6.278, 1.366, 0.425], [3.454, 9.695, 1.775], [8.867, 3.611, 5.212], [4.699, 8.606, 6.664]], "Si": [[9.584, 0.074, 5.977], [1.628, 7.547, 1.043], [2.221, 2.6, 1.052], [1.594, 1.668, 3.853], [2.932, 1.256, 9.636], [7.588, 3.281, 6.14], [0.926, 5.014, 7.35], [9.393, 3.164, 8.676], [4.114, 7.039, 6.666], [5.965, 4.963, 7.921], [6.654, 7.694, 1.182], [0.516, 4.989, 10.34], [2.772, 3.973, 5.173], [7.841, 7.965, 4.039], [7.875, 5.324, 10.334], [1.365, 2.084, 6.932], [2.031, 7.051, 8.864], [7.124, 4.158, 2.122], [5.671, 10.306, 10.212], [1.305, 9.198, 4.76], [7.461, 1.252, 1.698], [4.166, 9.767, 5.289]]}}, "structure_relaxed_by_dft": {"cubic_cell_side_angstrom": 10.439, "positions_angstrom": {"Al": [[8.047, 9.42, 8.281], [9.369, 6.535, 2.042], [4.936, 9.92, 7.879], [0.923, 4.335, 2.851], [2.896, 6.555, 3.867], [4.109, 8.02, 0.963], [4.903, 1.905, 5.384], [9.857, 8.102, 10.295], [4.943, 10.008, 2.749], [8.166, 6.181, 6.838], [9.057, 2.538, 3.872], [5.343, 3.109, 10.184], [10.212, 7.845, 7.193], [1.767, 10.189, 1.769], [10.145, 6.723, 4.674], [7.252, 0.516, 4.597], [5.504, 5.043, 4.853], [10.07, 0.493, 0.016]], "N": [[1.272, 0.027, 3.593], [0.635, 8.943, 1.074], [2.787, 7.595, 10.201], [8.155, 7.173, 0.393], [10.223, 6.051, 6.555], [1.546, 1.071, 0.375], [1.2, 3.945, 1.065], [6.727, 4.828, 6.337], [7.843, 2.667, 2.508], [3.602, 2.593, 0.069], [1.445, 5.407, 8.921], [6.683, 2.034, 5.441], [6.425, 9.707, 8.852], [2.362, 4.805, 3.807], [2.094, 2.364, 5.383], [9.39, 4.546, 9.682], [10.342, 9.004, 5.754], [6.597, 4.216, 0.47], [4.114, 0.092, 9.419], [0.31, 6.47, 0.75], [5.759, 9.203, 1.086], [4.235, 6.348, 5.143]], "O": [[8.14, 3.047, 7.673], [0.31, 2.687, 3.437], [0.336, 3.398, 7.54], [2.287, 4.644, 6.565], [5.366, 6.764, 0.845], [0.57, 7.873, 8.745], [8.401, 5.119, 1.693], [8.324, 0.054, 6.944], [8.792, 0.515, 1.248], [9.331, 7.858, 3.304], [6.607, 0.432, 2.891], [7.351, 9.238, 4.824], [2.578, 2.167, 2.624], [6.896, 7.521, 2.807], [7.298, 5.602, 8.671], [10.208, 5.544, 3.361], [0.26, 0.994, 6.634], [9.338, 9.601, 9.477], [2.803, 7.212, 2.198], [6.214, 4.708, 3.318], [4.344, 0.725, 4.161], [4.68, 8.828, 4.06], [2.315, 1.693, 8.146], [4.612, 0.51, 6.482], [5.379, 3.593, 8.492], [9.737, 1.819, 9.383], [4.394, 3.603, 5.279], [2.628, 7.248, 7.349], [8.209, 6.774, 5.118], [1.428, 7.554, 4.39], [9.037, 0.848, 4.572], [8.481, 7.797, 7.619], [4.916, 6.191, 7.805], [2.586, 9.562, 5.661], [6.257, 1.37, 0.428], [3.454, 9.694, 1.766], [8.867, 3.6, 5.217], [4.695, 8.603, 6.659]], "Si": [[9.565, 0.074, 5.969], [1.624, 7.555, 1.042], [2.223, 2.602, 1.055], [1.598, 1.666, 3.852], [2.925, 1.258, 9.631], [7.579, 3.271, 6.138], [0.924, 5.012, 7.347], [9.383, 3.156, 8.673], [4.119, 7.033, 6.66], [5.963, 4.958, 7.912], [6.651, 7.685, 1.174], [0.524, 4.983, 10.338], [2.775, 3.975, 5.164], [7.835, 7.955, 4.033], [7.874, 5.318, 10.321], [1.36, 2.084, 6.924], [2.037, 7.039, 8.855], [7.12, 4.152, 2.109], [5.657, 10.291, 10.206], [1.299, 9.189, 4.757], [7.451, 1.25, 1.694], [4.158, 9.764, 5.286]]}}, "run_times": ["melt and quench on the learned potential PET-MAD-S 1.6 (with VASP's single points, to correct its pressure), 6 runs (100 to 103 atoms): 4,998 to 5,965 s each on 4 vCPUs (AMD EPYC, Intel Xeon).", "r²SCAN+rVV10 relaxation in VASP, 6 runs (100 to 103 atoms): 187 to 334 s each on 16 vCPUs (AMD EPYC, Intel Xeon).", "r²SCAN response to a field in VASP, 4 runs (100 to 103 atoms): 355 to 743 s each on 16 vCPUs (AMD EPYC, Intel Xeon).", "r²SCAN+rVV10 force constants in VASP, 4 runs (100 to 103 atoms): 350 to 766 s each on 16 vCPUs (AMD EPYC).", "r²SCAN+rVV10 elastic constants in VASP, 6 runs (100 to 103 atoms): 430 to 991 s each on 16 vCPUs (AMD EPYC, Intel Xeon).", "HSE06 levels in VASP, 4 runs (100 to 103 atoms): 115 to 145 s each on 16 vCPUs (AMD EPYC, Intel Xeon).", "r²SCAN optical spectrum in VASP, 4 runs (100 to 103 atoms): 291 to 448 s each on 16 vCPUs (AMD EPYC, Intel Xeon)."]}